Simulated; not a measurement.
{"formula": "CaCu3Pt4O12", "space_group": "Im-3", "property": "surface energy and band edges", "of": {"face": "(2 1 1)", "terminations": ["O, with O at 0.27 Å, CuPt (out of Cu2Pt2O2) at 0.44 Å, O at 0.61 Å, O at 0.88 Å, O at 1.30 Å and O at 1.88 Å beneath it as cut", "O, with CuPtO2 (out of Cu2Pt2O2) at 1.11 Å and O at 1.97 Å beneath it as cut"]}, "method": {"name": "r²SCAN on a slab", "program": "dft"}, "notes": ["The cut isn't flat, but goes round some atoms.", "The cut breaks 11.6 Pt–O (2.02 Å), 8.7 Ca–O (2.62 Å) and 2.9 Cu–O (1.93 Å) bonds per nm², for the two new faces together.", "The slab's two sides differ, so its energy and stress are their means, and any pair of numbers is in the order of the terminations.", "The slab is bare and stoichiometric. A learned potential (PET-OMat) chose its cut and starting positions, from which r²SCAN relaxed it, with its middle held.", "The values leave out spin–orbit coupling.", "The remaining notes are on the crystal's structure and ground state.", "The measured crystal that matches it was made under high pressure, and may be only metastable at normal pressure.", "r²SCAN binds monovalent Cu in oxides too weakly against divalent Cu and the metal, by about 0.1 eV for each Cu atom in our test against measurement. So it makes Cu₂O unstable against CuO and Cu, though the real one is stable.", "A non-collinear magnetic order, of which none was calculated, may be lower.", "r²SCAN can choose the wrong magnetic order, or give one to a crystal that really has none."], "caution": "Some of these results are doubtful; see the notes after them.", "structure": {"cell": {"a": 7.503}, "sites": [["Ca", "2a", 0, 0, 0], ["Cu", "6b", 0, 0.5, 0.5], ["Pt", "8c", 0.25, 0.25, 0.25], ["O", "24g", 0, 0.1687, 0.3062]], "relaxed_in": "r²SCAN", "starting_structure": "a measured one from the Crystallography Open Database", "slab": {"atoms": 80, "thickness_A": 12.3, "surface_cell": {"a": 6.5, "b": 10.61, "gamma": 90.0}}}, "values": {"mean_surface_energy_J_per_m2": null, "ionisation_energy_eV": null, "electron_affinity_eV": null}, "ground_state": {"method": "r²SCAN", "program": "dft", "energy_above_hull_meV_per_atom": 38, "magnetic_order": "antiferromagnetic"}, "notes_on_the_results": {"notes": ["Those differ slightly, which adds to the error of any difference between the runs, and can by itself fail a check.", "The slab, or the cell that it's set against, may not have kept the crystal's state of spins and orbitals, since the slab has under a quarter of that cell's gap. More than 3.5 Å below the face, neighbouring atoms move 0.5 Å against each other as the slab relaxes, so it may no longer be a piece of this crystal. So its figures are unreliable, and none is given as a value.", "The remaining notes are on the crystal's structure and ground state.", "Without a U, the gap in r²SCAN of a compound with moments on an open d shell can be several times too narrow."], "on_the_method": {"known_error": "None applies, since it gives no value."}}, "run_times": {"this_property": ["The learned potential PET-OMat, first guess at the structure, which DFT may not use (40 atoms): 13 s on 4 vCPUs (AMD EPYC).", "The learned potential PET-OMat, screening and relaxations of candidate slabs, 4 runs: from 3.1 min (at most 96 atoms, 1 face) to 14 min (at most 189 atoms, 5 faces) on 16 vCPUs (AMD EPYC), summing to 27 min.", "r²SCAN single point, 18 runs (spin-polarised): from 31 s (40 atoms, 16 k-points, cell with vacuum) to 18 min (120 atoms, 36 k-points, cell with vacuum) on 16 vCPUs (AMD EPYC), summing to 2.0 h.", "r²SCAN single point, 8 runs (spin-polarised, cell with vacuum): from 8.9 min (120 atoms, 54 k-points) to 37 min (200 atoms, 36 k-points) on 32 vCPUs, summing to 2.9 h.", "r²SCAN relaxation in a fixed cell, 11 runs (spin-polarised, cell with vacuum): from 85 s (40 atoms, 16 k-points, 7 steps) to 20 min (120 atoms, 9 k-points, 14 steps) on 16 vCPUs (AMD EPYC), summing to 1.9 h.", "r²SCAN relaxation in a fixed cell, 3 runs (spin-polarised, cell with vacuum): from 25 min (120 atoms, 24 k-points, 8 steps) to 42 min (200 atoms, 16 k-points, 10 steps) on 32 vCPUs, summing to 1.7 h.", "r²SCAN single point with band energies, 3 runs (spin-polarised, cell with vacuum): from 18 min (120 atoms, 54 k-points, bands at 17 k-points) to 39 min (200 atoms, 36 k-points, bands at 14 k-points) on 32 vCPUs (Intel Xeon), summing to 94 min.", "r²SCAN single point with band energies, 2 runs (40 atoms, bands at 1 k-point, spin-polarised): 18 s (18 k-points) and 24 s (48 k-points) on 16 vCPUs (AMD EPYC).", "r²SCAN single point (200 atoms, 9 k-points, spin-polarised, cell with vacuum): 86 min on 32 vCPUs (AMD EPYC).", "HSE06 single point with band energies (40 atoms, 18 k-points, bands at 2 k-points, spin-polarised): 2.1 min on 32 vCPUs (AMD EPYC).", "HSE06 single point (40 atoms, 16 k-points, spin-polarised, cell with vacuum): 11 min on 16 vCPUs (AMD EPYC).", "HSE06 single point (80 atoms, 8 k-points, spin-polarised, cell with vacuum): 12 min on 32 vCPUs (AMD EPYC).", "Together these used 321 vCPU-hours.", "These runs were for 5 cuts of its faces together."]}}